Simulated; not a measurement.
{"formula": "Na2MnP5O15", "space_group": "P2_1/m", "property": "magnetic ordering temperature, exchange couplings and magnons", "method": {"name": "r²SCAN+U (U = 1.7 eV on Mn) fit to collinear orders' energies, with a classical Monte Carlo", "program": "The DFT code and UppASD 6.0.2", "known_error": "On oxides and fluorides with a U it was mostly too low, and came within a quarter of the measured ordering temperature for 7 of 9 in our first test but only 1 of 11 in a second, where it gave 0.1 to 2 times the measured one, and it was far too high for a ferromagnetic iodide."}, "notes": ["The couplings are from the energies of collinear orders, with the relaxed crystal held. 13 runs were made, in cells of up to 92 atoms. The k-meshes have 8 to 16 points.", "The magnons are from linear spin-wave theory without anisotropy.", "The Curie–Weiss temperature is much rougher than an ordering temperature, and can have the wrong sign where couplings compete.", "A coupling's neighbours are the number of such pairs that an atom of its first site has, on average.", "With the same couplings, quantum spins S would have mean-field and Curie–Weiss temperatures (S + 1)/S times as large as these classical ones.", "With a U the couplings and magnons may still be too strong. Classical spins order too low, which can hide that in the temperature.", "The remaining notes are on the crystal's structure and ground state.", "In our tests on oxides, the gap in r²SCAN with a U missed measured ones by 0.5 eV on average, and was about as often too wide as too narrow.", "r²SCAN+U can choose the wrong magnetic order, or give one to a crystal that really has none."], "caution": "Some of these results are doubtful; see the notes after them.", "structure": {"cell": {"a": 5.205, "b": 13.519, "c": 8.769, "beta": 103.49}, "sites": [["Na", "4f", 0.4241, 0.1097, 0.3713], ["Mn", "2a", 0, 0, 0], ["P", "2e", 0.9553, 0.25, 0.4937], ["P", "4f", 0.1504, 0.0777, 0.6895], ["P", "4f", 0.4809, 0.6401, 0.0129], ["O", "2e", 0.215, 0.25, 0.4523], ["O", "2e", 0.4925, 0.25, 0.0418], ["O", "2e", 0.7039, 0.25, 0.3737], ["O", "4f", 0.0101, 0.0112, 0.7832], ["O", "4f", 0.0604, 0.6582, 0.388], ["O", "4f", 0.1936, 0.6225, 0.0087], ["O", "4f", 0.2843, 0.0296, 0.5787], ["O", "4f", 0.3604, 0.1442, 0.8103], ["O", "4f", 0.3844, 0.0762, 0.0834]], "relaxed_in": "r²SCAN+U (U = 1.7 eV on Mn)", "starting_structure": "a measured one from the Crystallography Open Database"}, "values": {"neel_temperature_K": 2.5, "mean_field_temperature_K": 11, "curie_weiss_temperature_K": -11, "model_keeps_the_order": true, "magnon_bandwidth_meV": 1.5, "fastest_magnon_speed_km_per_s": 1.1, "slowest_magnon_speed_km_per_s": 0.07, "mean_spins_with_what_they_induce_μB": {"Mn": 4.0}, "chief_couplings": [{"pair": "Mn–Mn", "distance_Å": 5.2, "neighbours": 2, "spins": "opposed", "J_meV": -1.41}, {"pair": "Mn–Mn", "distance_Å": 6.76, "neighbours": 2, "spins": "opposed", "J_meV": 0.0}, {"pair": "Mn–Mn", "distance_Å": 8.53, "neighbours": 4, "spins": "parallel", "J_meV": 0.03}, {"pair": "Mn–Mn", "distance_Å": 8.77, "neighbours": 2, "spins": "opposed", "J_meV": 0.0}]}, "ground_state": {"method": "r²SCAN+U", "program": "dft", "energy_above_hull_meV_per_atom": 0, "magnetic_order": "antiferromagnetic"}, "notes_on_the_results": {"notes": ["They are fitted to E = −Σ J e·e over pairs of unit vectors, so a positive J favours parallel spins. There are 5 couplings, out to 9.1 Å, which take in those of longer bonds. Of the couplings, 1 is too small to tell from none, and taken as none. The fit misses the energies by 0.00 meV per spin, where those energies span 2.9 meV per spin.", "All of one atom's couplings add up to: Mn +2.95 meV. In such a sum each counts as positive where it favours this order. In the model, parallel spins lie 2.8 meV per spin above this order, with the structure held.", "In the model this order is stable against every small turn, so no spiral, canting or other order lies lower.", "In one direction its order has next to no stiffness, since its layers or chains are hardly coupled or since couplings cancel, and a lone layer or chain of such spins never quite orders. So the Monte Carlo's figure is only an estimate: the temperature at which the order spreads across the finite sample that was simulated, or across one of its layers. Whether and where the real crystal orders would depend on its anisotropy and on quantum fluctuations, which are left out."]}, "run_times": {"this_property": ["r²SCAN+U single point, 13 runs (spin-polarised): from 13 s (46 atoms, 16 k-points) to 37 s (92 atoms, 12 k-points) on 16 vCPUs (AMD EPYC), summing to 5.2 min.", "UppASD, classical Heisenberg Monte Carlo temperature scan with the model's ground state and spin waves (4 spins and 20 couplings per cell, supercells of some thousands of spins): 53 s on 16 vCPUs (AMD EPYC).", "Together these used 97 vCPU-minutes."]}}